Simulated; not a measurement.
{"formula": "Na3AlF6", "space_group": "P2_1/c", "property": "band gap", "method": {"name": "HSE06, without phonons or spin–orbit coupling, but for the values that name the coupling", "program": "dft"}, "notes": ["Coordinates of k are in the reciprocal axes of the conventional cell."], "caution": "The crystal's structure or ground state is in some doubt; see the notes after the results.", "values": {"band_gap_eV": 9.36, "gap_type": "indirect", "valence_top_at": "zone-boundary point k = (0.5, 0, 0)", "conduction_bottom_at": "Γ", "least_direct_gap_eV": 9.43, "least_direct_gap_at": "Γ", "band_gap_with_spin_orbit_eV": 9.35}, "structure": {"cell": {"a": 5.354, "b": 5.586, "c": 9.36, "beta": 124.57}, "sites": [["Na", "2a", 0, 0, 0], ["Na", "4e", 0.2287, 0.0583, 0.7465], ["Al", "2d", 0.5, 0, 0.5], ["F", "4e", 0.1767, 0.1748, 0.4513], ["F", "4e", 0.2687, 0.7307, 0.4333], ["F", "4e", 0.3896, 0.0479, 0.2799]], "relaxed_in": "r²SCAN", "starting_structure": "a measured one from the Crystallography Open Database"}, "ground_state": {"method": "r²SCAN", "program": "dft", "energy_above_hull_meV_per_atom": 0, "band_gap_eV": 7.98, "magnetic_order": "none"}, "notes_on_the_results": {"notes": ["The gap with spin–orbit coupling is HSE06's, less the 0.01 eV that the coupling takes from the gap in r²SCAN on this structure.", "The remaining notes are on the crystal's structure and ground state.", "Only estimates put some other structures of this formula higher, so one may still be lower. They rest partly on a stored DFT result in the DFT code's r²SCAN, and partly on structures that a learned potential relaxed, and DFT didn't."], "on_the_method": {"known_error": "In our tests on 19 halides to which it gave over 6 eV, HSE06 was 2 eV narrower than the measured gap on average."}}, "run_times": {"this_property": ["HSE06 single point with band energies (20 atoms, 24 k-points, bands at 4 k-points): 26 s on 16 vCPUs (AMD EPYC).", "r²SCAN+SOC single point with band energies (20 atoms, 36 k-points, with a search for the band edges over many further k-points): 11 s on 16 vCPUs (AMD EPYC).", "Together these used 9.9 vCPU-minutes.", "Of these, the runs added for a study of the band edges with spin–orbit coupling (methods run: r²SCAN+SOC) used 2.9 vCPU-minutes.", "A calculation may also rest on runs that weren't added for it."]}}